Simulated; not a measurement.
{"title": "Cl₂ breaking its Cl–Cl bond, on bare amorphous HfO₂", "sort": "an etchant's dissociation", "process": "chemical etching, by neutral molecules or atoms in a vacuum, with no ions, light or solvent", "equation": "the surface + Cl₂(g) → Cl (on 1 Hf and 1 O) + Cl (on 1 Hf)", "notation": "A star marks an atom that is bound to the rest of the solid, a dot a dangling bond, and (g) one molecule or atom in the gas.", "surface": "bare amorphous HfO₂.", "molecules": ["Cl₂, chlorine"], "series": [{"series": "A molecule breaks one of its bonds on a bare surface (the surface: bare amorphous HfO₂)", "what_changes": "the etchant", "here": "Cl₂"}, {"series": "A molecule breaks one of its bonds on a bare surface (the etchant: Cl₂)", "what_changes": "the surface and its site", "here": "bare amorphous HfO₂"}], "method": {"slab": "The slab was cut from a glass that the learned potential PET-MAD-S 1.6 quenched from the melt, and that r²SCAN+rVV10 relaxed to zero stress. Its lower part is held, and carries three split water molecules. That potential placed the water, and annealed the slab, and r²SCAN+rVV10 then chose among several forms. For this record DFT relaxed all but the 49 held atoms of the slab's 93 (Hf₂₈H₆O₅₉), in a periodic cell of 11.05 by 10.82 Å at 92° (1.19 nm²) that is 27.5 Å high.", "dft": "Plane-wave PAW DFT, with a cutoff of 540 eV (around which the plane waves fade out), the Γ point alone, Gaussian smearing of 0.01 eV and a dipole correction. Each gas is one molecule in a box, at the same cutoff. Structures were converged on r²SCAN+rVV10's own forces, to 0.03 eV/Å unless a doubt says otherwise, by our optimiser, in which a learned potential only chooses the next point. Each energy is then a single point with a search for lower electronic states, magnetic ones included. The values in HSE06-D3(BJ), rev-vdW-DF2, RPBE and ωB97M-V are such single points on r²SCAN+rVV10's structures, and not those methods' own minima or saddles. RPBE has no dispersion term, so can put a state that dispersion binds, as it does a large adsorbed molecule, far too high.", "search": "Paths were searched with the potential PET-MAD (PET-MAD-S 1.6, learned from r²SCAN without spin), with D3(BJ) added. From 16 choices of reacting atoms it relaxed 112 poses with the bonds half made, tried to climb from 20 of them to saddles, and drove the bonds from 10 other starts, and found 13 paths, repeats included. 6 of the lowest paths were then tried in DFT. The record gives one that runs downhill from the gas if there is one, and otherwise the lowest, preferring those without side reactions. Each saddle has a negative curvature in DFT, and was followed down on both sides. A lower path, or another reaction altogether, may exist. Any barrier between the gas and the path's start wasn't searched for in DFT. Beside those counts, a second search from 40 new starts, with another learned potential, offered DFT two further paths. The path that is given came from it. The lowest product was sought from poses of the whole gas, and then by 645 relaxations in another learned potential, with the fragments set down at random sites or as in like cases' products. DFT relaxed 4 of the forms that those searches gave. The times that are listed leave out those searches' runs on the potentials.", "zero_point_terms": "They are harmonic, from the vibrations of 11 atoms at and around the reacting bonds, with all the others held.", "warnings": "The optimiser's points go through the program's interface for dynamics, which can warn of a trajectory's energy whenever the search jumps to an unrelated structure. A real change of electronic state at a given structure shows against its single point, and is then listed as a doubt."}, "known_errors": ["This sort of step hasn't been checked against measurements. Where 17 saddles from the same search were set against experiments, mostly for small molecules on silicon and metals, r²SCAN+rVV10's energy from the gas was off by 0.38 eV on average (70% of their mean size), and too low in 16.", "In a random 44 steps with a whole barrier, a harder search from another seed moved that by a mean 0.04 eV (3%), and lowered no highest saddle by over 0.05 eV, but in two it found only a barrier 0.3 or 0.5 eV (5 or 48%) higher. Of eight with a partial or stray path, it lowered one by 1.05 eV (75% of those barriers' mean). Of 11 with no barrier, it gave a saddle in one. ", "Energies are electronic ones, extrapolated to no smearing, with no zero-point, thermal or entropy terms and no spin–orbit coupling. They hold for this slab and coverage, and the slab's size wasn't varied for this case.", "The usual search tries only some starts, at nearby pairs of sites, so for a dissociation it can miss a much easier route, such as an attack from another side or by a farther atom."], "doubts": ["This is one patch of 1.2 nm² of one glass, whose sites differ from each other and from other patches'."], "reacting_bonds": {"mechanism_searched": "One Cl–Cl bond parts. The halves were drawn towards open atoms of the surface, but are free to end anywhere, or to part further.", "site_and_mechanism": "with Cl drawn to Hf and Cl to O", "bonds_to_break": ["Cl94–Cl95"], "pairs_that_the_search_drew_together": ["Hf84–Cl94", "O81–Cl95"]}, "outcome": "One saddle was found on the path. The lowest product found is Cl (on 1 Hf) + Cl (on 1 O).", "values": [{"quantity": "barrier", "definition": "The energy of the saddle less that of the path's start.", "eV": {"r²SCAN+rVV10": 0.05, "HSE06-D3(BJ)": 0.08, "rev-vdW-DF2": 0.09, "RPBE": 0.23, "ωB97M-V": -0.01}, "agreement": "The slab's 4 methods with dispersion lie on both sides of zero, and span 0.10 eV.", "zero_point_term_to_add_eV": {"r²SCAN+rVV10": 0.0}}, {"quantity": "saddle's energy from the gas", "definition": "The energy of the saddle less that of the reactants apart. It's negative where the saddle lies below the gas's level.", "eV": {"r²SCAN+rVV10": -0.77, "HSE06-D3(BJ)": -0.66, "rev-vdW-DF2": -0.64, "RPBE": 0.07, "ωB97M-V": -0.64}, "agreement": "The slab's 4 methods with dispersion agree on the sign, and span 0.13 eV, or 17% of r²SCAN+rVV10's value. RPBE, without dispersion, has the opposite sign to r²SCAN+rVV10.", "zero_point_term_to_add_eV": {"r²SCAN+rVV10": 0.02}}, {"quantity": "reverse barrier", "definition": "The energy of the saddle less that of the path's end.", "eV": {"r²SCAN+rVV10": 0.81, "HSE06-D3(BJ)": 0.88, "rev-vdW-DF2": 0.58, "RPBE": 0.36, "ωB97M-V": 0.91}, "agreement": "The slab's 4 methods with dispersion span 0.33 eV, or 41% of r²SCAN+rVV10's value.", "zero_point_term_to_add_eV": {"r²SCAN+rVV10": -0.02}}, {"quantity": "adsorption energy", "definition": "The energy of the path's start less that of the reactants apart. It's negative where the gas binds, before it reacts. Only places near the reacting sites were searched.", "eV": {"r²SCAN+rVV10": -0.83, "HSE06-D3(BJ)": -0.74, "rev-vdW-DF2": -0.72, "RPBE": -0.16, "ωB97M-V": -0.62}, "agreement": "The slab's 4 methods with dispersion agree on the sign, and span 0.21 eV, or 25% of r²SCAN+rVV10's value. RPBE, without dispersion, has the same sign as r²SCAN+rVV10.", "zero_point_term_to_add_eV": {"r²SCAN+rVV10": 0.02}}, {"quantity": "reaction energy", "definition": "The energy of the path's end less that of the reactants apart. It's negative where the step releases energy. The product is the minimum in which this path ends, and may not be the lowest.", "eV": {"r²SCAN+rVV10": -1.59, "HSE06-D3(BJ)": -1.54, "rev-vdW-DF2": -1.22, "RPBE": -0.29, "ωB97M-V": -1.55}, "agreement": "The slab's 4 methods with dispersion agree on the sign, and span 0.37 eV, or 23% of r²SCAN+rVV10's value. RPBE, without dispersion, has the same sign as r²SCAN+rVV10.", "zero_point_term_to_add_eV": {"r²SCAN+rVV10": 0.03}}, {"quantity": "reaction energy to the lowest product found", "definition": "The energy of the same bond's splitting, to the lowest product of a separate search over sites and conformers, which a learned potential proposed and DFT relaxed. No path to that product was calculated. This case's series take this value. In it Cl94 is bonded to Hf84; Cl95 is bonded to O82.", "eV": {"r²SCAN+rVV10": -1.99, "HSE06-D3(BJ)": -2.02, "rev-vdW-DF2": -1.66, "RPBE": -0.87, "ωB97M-V": -2.0}, "agreement": "The slab's 4 methods with dispersion agree on the sign, and span 0.36 eV, or 18% of r²SCAN+rVV10's value. RPBE, without dispersion, has the same sign as r²SCAN+rVV10."}], "rate_constants": {"about": "log₁₀ of rates in s⁻¹ over one saddle at one site, by harmonic transition-state theory. Each takes its method's energies, and r²SCAN+rVV10's quantum vibrations of the atoms that the zero-point terms cover, with those under 50 cm⁻¹ raised to that. The spread is that of the methods with dispersion. It isn't the whole error, since tunnelling, other paths, anharmonic motion and the other atoms' entropy are left out. None is given where a barrier is too low for the theory, or from a molecule that the method binds by under 3kT. They haven't been checked against measurements, and aren't rates of growth or etching.", "tables": [{"of": "From the path's start over the saddle. The molecule can desorb instead, so this doesn't rank gases by how readily they react.", "rates": [{"celsius": 25, "log10_per_second": {"r²SCAN+rVV10": 11.3, "HSE06-D3(BJ)": 10.8, "rev-vdW-DF2": 10.8, "RPBE": 8.3, "ωB97M-V": null}}, {"celsius": 250, "log10_per_second": {"r²SCAN+rVV10": 11.7, "HSE06-D3(BJ)": 11.4, "rev-vdW-DF2": 11.4, "RPBE": null, "ωB97M-V": null}}, {"celsius": 600, "log10_per_second": {"r²SCAN+rVV10": 11.9, "HSE06-D3(BJ)": 11.7, "rev-vdW-DF2": 11.7, "RPBE": null, "ωB97M-V": null}}]}, {"of": "Backwards from the path's end over the saddle.", "rates": [{"celsius": 25, "log10_per_second": {"r²SCAN+rVV10": -0.9, "HSE06-D3(BJ)": -2.1, "rev-vdW-DF2": 3.0, "RPBE": 6.7, "ωB97M-V": -2.6}, "spread_in_decades": 5.6}, {"celsius": 250, "log10_per_second": {"r²SCAN+rVV10": 4.9, "HSE06-D3(BJ)": 4.3, "rev-vdW-DF2": 7.2, "RPBE": 9.3, "ωB97M-V": 4.0}, "spread_in_decades": 3.2}, {"celsius": 600, "log10_per_second": {"r²SCAN+rVV10": 8.1, "HSE06-D3(BJ)": 7.7, "rev-vdW-DF2": 9.4, "RPBE": 10.7, "ωB97M-V": 7.5}, "spread_in_decades": 1.9}]}]}, "notes": ["In the potential, 1 of the 13 paths that were found reached the product with no saddle."], "states": {"about": "All of these are r²SCAN+rVV10's, unless a key names another method. An atom's number is its place in the cell, and a bonded neighbour is any atom within about 1.3 times the sum of the covalent radii, which at a saddle can be a mere contact. Energies count from the surface before the step, with any arriving gas far away. An imaginary wavenumber is from DFT's curvature along a direction that the optimiser's model gave, so its size is a lower limit. A slab's gap and edges are those of the whole thin slab at its k-points, surface states and underside included, so they aren't the material's own. Where a molecule has no bound empty level, its LUMO is a state of its box. The dipole is the whole cell's, and is positive where its positive end is on top.", "in_order": [{"state": "the surface before the step", "is": "a minimum", "bonded_neighbours_Å": {"O81": "Hf55 2.05, Hf84 2.06, Hf79 2.52", "Hf84": "O68 2.01, O83 2.01, O54 2.02, O81 2.06, O78 2.22"}, "bader_charges_e": {"O81": -1.37, "Hf84": 2.67}, "gap_eV": {"r²SCAN+rVV10": 4.29, "HSE06-D3(BJ)": 5.35}, "band_edges_from_the_vacuum_eV": {"r²SCAN+rVV10": {"highest_filled": -7.09, "lowest_empty": -2.8}, "HSE06-D3(BJ)": {"highest_filled": -7.79, "lowest_empty": -2.43}}, "dipole_e_Å": -0.37}, {"state": "the arriving gas", "is": "a molecule of Cl₂", "lengths_Å": {"Cl94–Cl95": 1.99}, "bonded_neighbours_Å": {"Cl94": "Cl95 1.99", "Cl95": "Cl94 1.99"}, "bader_charges_e": {"Cl94": 0.0, "Cl95": 0.0}, "homo_lumo_gap_eV": {"r²SCAN+rVV10": 3.47, "HSE06-D3(BJ)": 4.75}}, {"state": "the path's start", "is": "a minimum", "energy_eV": -0.83, "lengths_Å": {"Cl94–Cl95": 2.05, "Hf84–Cl94": 2.6, "O81–Cl95": 3.57}, "bonded_neighbours_Å": {"O81": "Hf84 2.03, Hf55 2.05, Hf79 2.50", "Hf84": "O68 2.01, O81 2.03, O54 2.06, O83 2.10, O78 2.21, Cl94 2.60", "Cl94": "Cl95 2.05, Hf84 2.60", "Cl95": "Cl94 2.05"}, "bader_charges_e": {"O81": -1.36, "Hf84": 2.67, "Cl94": -0.02, "Cl95": -0.03, "sum over the atoms from the gas": -0.05}, "gap_eV": {"r²SCAN+rVV10": 2.24, "HSE06-D3(BJ)": 3.38}, "dipole_e_Å": -0.24}, {"state": "the saddle", "is": "a saddle", "energy_eV": -0.77, "lengths_Å": {"Cl94–Cl95": 2.04, "Hf84–Cl94": 2.73, "O81–Cl95": 3.01}, "imaginary_wavenumber_per_cm": 45, "bonded_neighbours_Å": {"O81": "Hf55 2.05, Hf84 2.05, Hf79 2.52", "Hf84": "O68 2.01, O54 2.05, O81 2.05, O83 2.07, O78 2.22, Cl94 2.73", "Cl94": "Cl95 2.04, Hf84 2.73", "Cl95": "Cl94 2.04, Hf55 3.16"}, "bader_charges_e": {"O81": -1.35, "Hf84": 2.67, "Cl94": -0.07, "Cl95": 0.03, "sum over the atoms from the gas": -0.04}, "gap_eV": {"r²SCAN+rVV10": 1.82, "HSE06-D3(BJ)": 3.0}, "dipole_e_Å": -0.16, "other_bonds_since_the_reactants": "Hf55–Cl95 formed"}, {"state": "the path's end", "is": "a minimum", "energy_eV": -1.59, "lengths_Å": {"Cl94–Cl95": 3.67, "Hf84–Cl94": 2.39, "O81–Cl95": 3.4}, "bonded_neighbours_Å": {"O81": "Hf55 2.01, Hf84 2.09, Hf79 2.54, Hf24 2.62", "Hf84": "O68 2.02, O81 2.09, O83 2.14, O54 2.20, O78 2.21, Cl94 2.39", "Cl94": "Hf84 2.39", "Cl95": "O72 1.69, Hf79 2.83"}, "bader_charges_e": {"O81": -1.35, "Hf84": 2.68, "Cl94": -0.68, "Cl95": 0.16, "sum over the atoms from the gas": -0.51}, "gap_eV": {"r²SCAN+rVV10": 2.62, "HSE06-D3(BJ)": 3.96}, "dipole_e_Å": -0.39, "other_bonds_since_the_reactants": "Hf24–O81, O51–Hf74, O72–Cl95 and Hf79–Cl95 formed"}]}, "structures": {"about": "Positions in Å of the reacting groups and the atoms that hold them, with the vacuum along +z. The minima and saddles are r²SCAN+rVV10's. The slab is periodic in its plane, so two bonded atoms may be printed a cell apart.", "the path's start": "Hf24 3.99 3.96 12.73; O54 0.48 6.82 13.92; Hf55 5.06 4.17 15.79; O68 3.06 8.13 14.27; O72 4.48 2.86 17.14; O78 0.87 4.95 15.82; Hf79 1.90 3.31 15.04; O81 3.38 5.29 15.47; O83 1.00 8.53 15.91; Hf84 2.01 6.78 15.31; Cl94 2.22 7.47 17.81; Cl95 3.36 6.19 18.92", "the saddle": "Hf24 4.00 3.96 12.74; O54 0.50 6.81 13.92; Hf55 5.06 4.20 15.77; O68 3.06 8.14 14.27; O72 4.49 2.89 17.16; O78 0.90 4.95 15.83; Hf79 1.91 3.30 15.02; O81 3.40 5.30 15.30; O83 1.01 8.51 15.91; Hf84 2.00 6.80 15.31; Cl94 2.56 6.93 17.99; Cl95 3.41 5.10 18.31", "the path's end": "Hf24 4.00 3.97 12.75; O54 0.50 6.83 13.93; Hf55 5.12 4.34 15.66; O68 3.09 8.14 14.26; O72 4.56 3.01 17.34; O78 0.98 4.94 15.80; Hf79 1.90 3.23 15.04; O81 3.46 5.24 14.98; O83 1.04 8.58 15.84; Hf84 2.13 6.79 15.42; Cl94 3.08 6.92 17.61; Cl95 2.92 3.25 17.69"}, "run_times": ["search for the step's paths with the learned potential PET-MAD and D3(BJ) (95 atoms): 2,790 s on 16 vCPUs (Intel Xeon).", "starts for a second search with the learned potential PET-MAD and D3(BJ) (95 atoms): 393 s on 8 vCPUs (AMD EPYC).", "searches for saddles and their ends with a learned potential, and not DFT (95 atoms): 153 s on one shared H100.", "single points on a second search's paths with the learned potential PET-MAD and D3(BJ) (95 atoms): 112 s on 4 vCPUs (AMD EPYC).", "r²SCAN+rVV10 relaxation, with the learned potential PET-MAD choosing the steps, 8 runs (93 to 95 atoms): 40 to 175 s each on 16 vCPUs (AMD EPYC, AMD EPYC 9755, Intel Xeon).", "r²SCAN+rVV10 single point, with a search for lower electronic states, 11 runs (93 to 95 atoms): 78 to 271 s each on 16 vCPUs (AMD EPYC, AMD EPYC 9755, Intel Xeon, Intel Xeon Platinum 8488C).", "r²SCAN+rVV10 relaxation of a molecule in the DFT code, with the learned potential PET-MAD choosing the steps (2 atoms): 11 s on 8 vCPUs (AMD EPYC).", "r²SCAN+rVV10 single point of a molecule in the DFT code, with a search for lower electronic states (2 atoms): 11 s on 8 vCPUs (AMD EPYC).", "r²SCAN+rVV10 search for saddles and their ends in the DFT code, with the learned potential PET-MAD choosing the steps (95 atoms): 7,059 s on 16 vCPUs (Intel Xeon).", "rev-vdW-DF2 single point, with a search for lower electronic states, 2 runs (93 to 95 atoms): 68 to 190 s each on 16 vCPUs (Intel Xeon, Intel Xeon 6975P-C).", "RPBE single point, with a search for lower electronic states, 2 runs (93 to 95 atoms): 83 to 155 s each on 16 vCPUs (AMD EPYC 9755, Intel Xeon).", "HSE06-D3(BJ) single point, with a search for lower electronic states, 2 runs (93 to 95 atoms): 19 to 38 s each on one H100.", "ωB97M-V single point, with a search for lower electronic states, 2 runs (93 to 95 atoms): 46 to 61 s each on one H100.", "rev-vdW-DF2 single point of a molecule in the DFT code, with a search for lower electronic states (2 atoms): 10 s on 8 vCPUs (AMD EPYC).", "RPBE single point of a molecule in the DFT code, with a search for lower electronic states (2 atoms): 5 s on 8 vCPUs (AMD EPYC).", "HSE06-D3(BJ) single point of a molecule in the DFT code, with a search for lower electronic states (2 atoms): 11 s on 8 vCPUs (AMD EPYC).", "ωB97M-V single point of a molecule in the DFT code, with a search for lower electronic states (2 atoms): 27 s on 8 vCPUs (AMD EPYC).", "rev-vdW-DF2 single points on 3 structures in the DFT code, with a search for lower electronic states (95 atoms): 522 s on 16 vCPUs (Intel Xeon).", "RPBE single points on 3 structures in the DFT code, with a search for lower electronic states (95 atoms): 156 s on 16 vCPUs (AMD EPYC).", "HSE06-D3(BJ) single points on 3 structures in the DFT code, with a search for lower electronic states (95 atoms): 2,975 s on 16 vCPUs (AMD EPYC).", "ωB97M-V single points on 3 structures in the DFT code, with a search for lower electronic states (95 atoms): 3,707 s on 16 vCPUs (AMD EPYC).", "r²SCAN+rVV10 force constants by finite differences in the DFT code, 4 runs (93 to 95 atoms): 824 to 5,652 s each on 16 vCPUs (AMD EPYC 9755, Intel Xeon 6975P-C).", "r²SCAN+rVV10 force constants by finite differences in the DFT code (2 atoms): 37 s on 8 vCPUs (AMD EPYC)."]}